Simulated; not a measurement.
{"pair": "P–Te", "atomic_numbers": [15, 52], "series": ["Short-range repulsion between P and another atom", "Short-range repulsion between Te and another atom"], "about": "The energy of two neutral atoms as they're pushed together, over that of the separate atoms in the same method. It sets how an ion scatters and slows in plasma etching, sputtering and implantation. Each value is that of the lowest electronic state found with the nuclei at rest. A real collision can be too fast to stay in that state, and can eject electrons, and in a solid the neighbours change the last few eV.", "method": "All-electron calculations in PySCF, spin-unrestricted, with scalar relativity (spin-free X2C), Gaussian nuclei, density fitting and no spin–orbit coupling. The basis is Dyall's uncontracted all-electron triple-zeta one, to which we added even-tempered diffuse functions, and d and f functions in its gaps. It has no counterpoise correction. Of the functionals, r²SCAN is the main one, and only ωB97M-V has a term for dispersion.", "search": "At each distance r²SCAN searched the spins and the numbers of filled σ, π, δ and φ orbitals, in the like double-zeta basis, with real orbitals and the symmetry C2v. It moved one electron at a time, tried the neighbouring distances' configurations and orbitals, and tried opposite spins on the two atoms. The other methods ranked up to twelve of its configurations within 2 eV of its lowest, in that basis. Its own lowest few and each of theirs were then run in the triple-zeta basis, where each method gives its lowest. They all start from r²SCAN's orbitals, so they can miss a state that it puts higher or lacks, as where Hartree–Fock would part the two spins further, or slide into another of the same symmetry. No solution's stability was tested, so one may be a saddle point, and too high. For each free atom, up to eight within 2 eV were run in every method. A d-block atom was also run from every high-spin filling of its s and d orbitals, and of their hybrids. Under about 100 eV, Hartree–Fock then made a like search of its own for the pair, and gives the lower of its two results. MP2 and CCSD(T) weren't run on that search's states.", "correlated_methods": "CCSD(T) is unrestricted MP2 in the triple-zeta basis, plus the difference between CCSD(T) and MP2 in the double-zeta one, without its highest empty orbitals. For the pair it's the lowest over the configurations that are lowest in r²SCAN, ωB97M-V or MP2. A run with an amplitude over 0.6 has broken down, and isn't counted, for the pair or for an atom. CCSD(T) also needs the same Hartree–Fock determinant in both bases. So under 100 eV it isn't given where a jump in the difference between their MP2 correlation energies suggests otherwise, as at about 0.2% of points. MP2 and CCSD(T) correlate the outer 21 of the 67 electrons, and are given only at distances where a gap still lies between those and the rest. In MP2 tests of four heavy pairs that freeze shallow shells, that raised the repulsion by up to 4% at 20 to 110 eV, and by up to 16% at a few eV.", "formulas": "ZBL, Kr–C and Molière aren't calculations of this pair. They're the general screened Coulomb formulas that simulators of sputtering and implantation use, with the last two on Firsov's screening length, as in SDTrimSP's manual (Mutzke et al., report IPP 2019-02).", "numerical_checks": "A sample of 89 pairs was searched again, about twice as widely. Atoms with open d shells are the hardest to search, and there is one such atom in 39 of those pairs, and two in 14. Of the sample's 1845 distances, the second search was over 0.05 eV lower at 5 (at worst by 0.08 eV, for Mg–La at 2.2 Å, or 4% of its energy of 2.11 eV), and the first at 4 (at worst by 0.12 eV, for Br–Zr at 2 Å, or 7.1% of its energy of -1.67 eV). At 24 test geometries of 12 pairs, a much finer grid, exact integrals on the same density, and dropping fewer nearly dependent functions each moved r²SCAN's repulsion by at most 0.004 eV, and at most 0.7%.", "lab_check": "This sort of pair hasn't been checked against measurements, which we have only for pairs of noble gases. Pairs of noble gases missed our check against 26 curves of 14 pairs, which were fitted to the scattering of fast beams between 1954 and 1974, and mostly come from one review (Leonas, Sov. Phys. Usp. 15, 266 (1973)). At the middles of those curves, from 0.4 to 78 eV, r²SCAN's closest approach is off by a mean 5.4% (the mark was 5%, the signed mean is +3.7% and the worst 13%), CCSD(T)'s by 5.4% and the ZBL formula's by 9.7%. In its changes between pairs, of a mean 0.61 Å, r²SCAN is off by 21% (the mark was a third), with the right sign in 219 of the 222 over 0.1 Å.", "free_atoms_in_r²SCAN": {"P": {"spin": 3, "highest_filled_level_eV": -6.68}, "Te": {"spin": 2, "highest_filled_level_eV": -5.5}}, "energies_eV": [{"distance_Å": 0.25, "r²SCAN": 8247.9, "LDA": 8226.8, "PBE0": 8244.3, "ωB97M-V": 8248.8, "Hartree–Fock": 8263.0, "ZBL": 8320.3, "Kr–C": 8127.4, "Molière": 8119.2}, {"distance_Å": 0.3, "r²SCAN": 5507.7, "LDA": 5488.9, "PBE0": 5504.9, "ωB97M-V": 5508.9, "Hartree–Fock": 5523.6, "ZBL": 5408.9, "Kr–C": 5315.2, "Molière": 5494.1}, {"distance_Å": 0.35, "r²SCAN": 3791.7, "LDA": 3775.4, "PBE0": 3789.1, "ωB97M-V": 3792.5, "Hartree–Fock": 3805.4, "ZBL": 3669.1, "Kr–C": 3619.5, "Molière": 3891.0}, {"distance_Å": 0.4, "r²SCAN": 2666.4, "LDA": 2652.8, "PBE0": 2664.9, "ωB97M-V": 2667.8, "Hartree–Fock": 2678.9, "ZBL": 2573.2, "Kr–C": 2542.0, "Molière": 2845.6}, {"distance_Å": 0.45, "r²SCAN": 1930.9, "LDA": 1919.0, "PBE0": 1929.4, "ωB97M-V": 1931.8, "Hartree–Fock": 1942.9, "MP2": 1937.5, "CCSD(T)": 1938.2, "ZBL": 1853.6, "Kr–C": 1829.9, "Molière": 2130.0}, {"distance_Å": 0.5, "r²SCAN": 1440.4, "LDA": 1429.6, "PBE0": 1439.2, "ωB97M-V": 1441.4, "Hartree–Fock": 1451.2, "MP2": 1446.7, "CCSD(T)": 1447.3, "ZBL": 1364.9, "Kr–C": 1344.6, "Molière": 1621.9}, {"distance_Å": 0.6, "r²SCAN": 858.1, "LDA": 849.6, "PBE0": 856.9, "ωB97M-V": 858.2, "Hartree–Fock": 866.6, "MP2": 862.4, "CCSD(T)": 862.8, "ZBL": 779.3, "Kr–C": 762.8, "Molière": 975.2}, {"distance_Å": 0.7, "r²SCAN": 518.7, "LDA": 511.9, "PBE0": 517.7, "ωB97M-V": 518.8, "Hartree–Fock": 525.4, "MP2": 521.4, "CCSD(T)": 522.0, "ZBL": 468.8, "Kr–C": 455.7, "Molière": 606.1}, {"distance_Å": 0.8, "r²SCAN": 318.0, "LDA": 312.9, "PBE0": 317.4, "ωB97M-V": 318.1, "Hartree–Fock": 323.1, "MP2": 319.3, "CCSD(T)": 319.8, "ZBL": 293.1, "Kr–C": 283.1, "Molière": 385.3}, {"distance_Å": 0.9, "r²SCAN": 202.6, "LDA": 198.6, "PBE0": 202.2, "ωB97M-V": 202.7, "Hartree–Fock": 206.8, "MP2": 203.1, "CCSD(T)": 203.7, "ZBL": 188.8, "Kr–C": 181.1, "Molière": 249.0}, {"distance_Å": 1.0, "r²SCAN": 133.9, "LDA": 130.6, "PBE0": 133.7, "ωB97M-V": 134.0, "Hartree–Fock": 137.7, "MP2": 134.2, "CCSD(T)": 134.7, "ZBL": 124.7, "Kr–C": 118.5, "Molière": 163.0}, {"distance_Å": 1.1, "r²SCAN": 90.63, "LDA": 87.77, "PBE0": 90.4, "ωB97M-V": 90.62, "Hartree–Fock": 94.16, "MP2": 90.75, "CCSD(T)": 91.25, "ZBL": 84.02, "Kr–C": 78.87, "Molière": 107.7}, {"distance_Å": 1.2, "r²SCAN": 61.56, "LDA": 59.0, "PBE0": 61.34, "ωB97M-V": 61.48, "Hartree–Fock": 64.91, "MP2": 61.62, "CCSD(T)": 62.1, "ZBL": 57.68, "Kr–C": 53.21, "Molière": 71.84}, {"distance_Å": 1.3, "r²SCAN": 41.17, "LDA": 38.83, "PBE0": 40.93, "ωB97M-V": 41.01, "Hartree–Fock": 44.33, "MP2": 41.17, "CCSD(T)": 41.63, "ZBL": 40.25, "Kr–C": 36.28, "Molière": 48.23}, {"distance_Å": 1.4, "r²SCAN": 26.59, "LDA": 24.48, "PBE0": 26.37, "ωB97M-V": 26.4, "Hartree–Fock": 29.57, "MP2": 26.56, "CCSD(T)": 27.0, "ZBL": 28.52, "Kr–C": 24.94, "Molière": 32.58}, {"distance_Å": 1.5, "r²SCAN": 16.25, "LDA": 14.36, "PBE0": 16.06, "ωB97M-V": 16.06, "Hartree–Fock": 19.07, "MP2": 16.22, "CCSD(T)": 16.62, "ZBL": 20.48, "Kr–C": 17.27, "Molière": 22.12}, {"distance_Å": 1.6, "r²SCAN": 9.056, "LDA": 7.355, "PBE0": 8.908, "ωB97M-V": 8.896, "Hartree–Fock": 11.76, "MP2": 9.055, "CCSD(T)": 9.411, "ZBL": 14.9, "Kr–C": 12.02, "Molière": 15.08}, {"distance_Å": 1.8, "r²SCAN": 0.959, "LDA": -0.467, "PBE0": 0.886, "ωB97M-V": 0.88, "Hartree–Fock": 3.544, "MP2": 1.033, "CCSD(T)": 1.305, "ZBL": 8.164, "Kr–C": 5.907, "Molière": 7.092}, {"distance_Å": 2.0, "r²SCAN": -2.284, "LDA": -3.566, "PBE0": -2.297, "ωB97M-V": -2.259, "Hartree–Fock": 0.299, "MP2": -1.986, "CCSD(T)": -1.932, "ZBL": 4.65, "Kr–C": 2.943, "Molière": 3.377}, {"distance_Å": 2.2, "r²SCAN": -3.17, "LDA": -4.392, "PBE0": -3.128, "ωB97M-V": -3.024, "Hartree–Fock": -0.758, "MP2": -2.964, "CCSD(T)": -2.861, "ZBL": 2.734, "Kr–C": 1.482, "Molière": 1.624}], "closest_approach": {"about": "The turning point of a head-on collision with that energy in the centre-of-mass frame, by interpolating each method's energies.", "values": [{"energy_eV": 1, "distance_Å": {"r²SCAN": 1.798, "LDA": 1.745, "PBE0": 1.795, "ωB97M-V": 1.795, "Hartree–Fock": 1.934, "MP2": 1.801, "CCSD(T)": 1.813, "ZBL": 2.606, "Kr–C": 2.316, "Molière": 2.334}, "formulas'_errors_in_%_of_r²SCAN's_distance": {"ZBL": 44.9, "Kr–C": 28.8, "Molière": 29.8}, "of_the_methods_but_Hartree–Fock": {"spread_in_%_of_r²SCAN's_distance": 3.8, "against_ZBL": "all stop the atoms closer together"}}, {"energy_eV": 3, "distance_Å": {"r²SCAN": 1.73, "LDA": 1.689, "PBE0": 1.727, "ωB97M-V": 1.727, "Hartree–Fock": 1.823, "MP2": 1.73, "CCSD(T)": 1.74, "ZBL": 2.164, "Kr–C": 1.994, "Molière": 2.032}, "formulas'_errors_in_%_of_r²SCAN's_distance": {"ZBL": 25.1, "Kr–C": 15.3, "Molière": 17.5}, "of_the_methods_but_Hartree–Fock": {"spread_in_%_of_r²SCAN's_distance": 2.9, "against_ZBL": "all stop the atoms closer together"}}, {"energy_eV": 10, "distance_Å": {"r²SCAN": 1.584, "LDA": 1.557, "PBE0": 1.582, "ωB97M-V": 1.582, "Hartree–Fock": 1.631, "MP2": 1.584, "CCSD(T)": 1.59, "ZBL": 1.731, "Kr–C": 1.651, "Molière": 1.708}, "formulas'_errors_in_%_of_r²SCAN's_distance": {"ZBL": 9.2, "Kr–C": 4.2, "Molière": 7.8}, "of_the_methods_but_Hartree–Fock": {"spread_in_%_of_r²SCAN's_distance": 2.1, "against_ZBL": "all stop the atoms closer together"}}, {"energy_eV": 30, "distance_Å": {"r²SCAN": 1.373, "LDA": 1.357, "PBE0": 1.372, "ωB97M-V": 1.372, "Hartree–Fock": 1.397, "MP2": 1.373, "CCSD(T)": 1.377, "ZBL": 1.385, "Kr–C": 1.35, "Molière": 1.421}, "formulas'_errors_in_%_of_r²SCAN's_distance": {"ZBL": 0.8, "Kr–C": -1.7, "Molière": 3.5}, "of_the_methods_but_Hartree–Fock": {"spread_in_%_of_r²SCAN's_distance": 1.4, "against_ZBL": "all stop the atoms closer together"}}, {"energy_eV": 100, "distance_Å": {"r²SCAN": 1.075, "LDA": 1.067, "PBE0": 1.074, "ωB97M-V": 1.075, "Hartree–Fock": 1.084, "MP2": 1.075, "CCSD(T)": 1.076, "ZBL": 1.055, "Kr–C": 1.041, "Molière": 1.118}, "formulas'_errors_in_%_of_r²SCAN's_distance": {"ZBL": -1.8, "Kr–C": -3.1, "Molière": 4.1}, "of_the_methods_but_Hartree–Fock": {"spread_in_%_of_r²SCAN's_distance": 0.9, "against_ZBL": "all stop the atoms farther apart"}}, {"energy_eV": 300, "distance_Å": {"r²SCAN": 0.812, "LDA": 0.809, "PBE0": 0.812, "ωB97M-V": 0.813, "Hartree–Fock": 0.816, "MP2": 0.813, "CCSD(T)": 0.814, "ZBL": 0.795, "Kr–C": 0.787, "Molière": 0.857}, "formulas'_errors_in_%_of_r²SCAN's_distance": {"ZBL": -2.2, "Kr–C": -3.1, "Molière": 5.5}, "of_the_methods_but_Hartree–Fock": {"spread_in_%_of_r²SCAN's_distance": 0.6, "against_ZBL": "all stop the atoms farther apart"}}, {"energy_eV": 1000, "distance_Å": {"r²SCAN": 0.57, "LDA": 0.568, "PBE0": 0.569, "ωB97M-V": 0.57, "Hartree–Fock": 0.571, "MP2": 0.571, "CCSD(T)": 0.571, "ZBL": 0.554, "Kr–C": 0.551, "Molière": 0.595}, "formulas'_errors_in_%_of_r²SCAN's_distance": {"ZBL": -2.7, "Kr–C": -3.3, "Molière": 4.4}, "of_the_methods_but_Hartree–Fock": {"spread_in_%_of_r²SCAN's_distance": 0.5, "against_ZBL": "all stop the atoms farther apart"}}, {"energy_eV": 3000, "distance_Å": {"r²SCAN": 0.3828, "LDA": 0.3821, "PBE0": 0.3827, "ωB97M-V": 0.3829, "Hartree–Fock": 0.3834, "ZBL": 0.3779, "Kr–C": 0.3761, "Molière": 0.3913}, "formulas'_errors_in_%_of_r²SCAN's_distance": {"ZBL": -1.3, "Kr–C": -1.8, "Molière": 2.2}, "of_the_methods_but_Hartree–Fock": {"spread_in_%_of_r²SCAN's_distance": 0.2, "against_ZBL": "all stop the atoms farther apart"}}]}, "momentum_transfer_cross_section": {"about": "The classical scattering integral of 1 − cos θ over the impact area, at that energy in the centre-of-mass frame, by our own quadrature. A calculated curve counts only where it's positive, so the pair's attraction is left out. The nuclear stopping is the energy that the moving atom loses to one at rest, integrated over the impact area, and so is that area times half its loss in a head-on collision. It's for the elements' mean masses, and leaves out electronic stopping.", "values": [{"energy_eV": 100, "area_Å²": {"r²SCAN": 4.34, "LDA": 4.27, "PBE0": 4.33, "ωB97M-V": 4.34, "Hartree–Fock": 4.42, "MP2": 4.34, "CCSD(T)": 4.36, "ZBL": 4.13, "Kr–C": 4.01, "Molière": 4.56}, "formulas'_errors_in_%_of_r²SCAN's_area": {"ZBL": -4.8, "Kr–C": -7.6, "Molière": 5.1}, "nuclear_stopping": {"P on Te": {"energy_in_the_laboratory_eV": 124, "eV_Å²": {"r²SCAN": 170.0, "ZBL": 161.0}}, "Te on P": {"energy_in_the_laboratory_eV": 512, "eV_Å²": {"r²SCAN": 699.0, "ZBL": 665.0}}}}, {"energy_eV": 300, "area_Å²": {"r²SCAN": 2.54, "LDA": 2.52, "PBE0": 2.54, "ωB97M-V": 2.54, "Hartree–Fock": 2.57, "MP2": 2.55, "CCSD(T)": 2.55, "ZBL": 2.42, "Kr–C": 2.37, "Molière": 2.79}, "formulas'_errors_in_%_of_r²SCAN's_area": {"ZBL": -4.9, "Kr–C": -6.7, "Molière": 9.6}, "nuclear_stopping": {"P on Te": {"energy_in_the_laboratory_eV": 373, "eV_Å²": {"r²SCAN": 298.0, "ZBL": 283.0}}, "Te on P": {"energy_in_the_laboratory_eV": 1536, "eV_Å²": {"r²SCAN": 1230.0, "ZBL": 1170.0}}}}, {"energy_eV": 1000, "area_Å²": {"r²SCAN": 1.31, "LDA": 1.3, "PBE0": 1.31, "ωB97M-V": 1.31, "Hartree–Fock": 1.31, "MP2": 1.31, "CCSD(T)": 1.31, "ZBL": 1.23, "Kr–C": 1.21, "Molière": 1.43}, "formulas'_errors_in_%_of_r²SCAN's_area": {"ZBL": -6.1, "Kr–C": -7.3, "Molière": 9.6}, "nuclear_stopping": {"P on Te": {"energy_in_the_laboratory_eV": 1243, "eV_Å²": {"r²SCAN": 510.0, "ZBL": 479.0}}, "Te on P": {"energy_in_the_laboratory_eV": 5120, "eV_Å²": {"r²SCAN": 2100.0, "ZBL": 1980.0}}}}, {"energy_eV": 3000, "area_Å²": {"r²SCAN": 0.622, "LDA": 0.619, "PBE0": 0.621, "ωB97M-V": 0.622, "Hartree–Fock": 0.624, "ZBL": 0.599, "Kr–C": 0.594, "Molière": 0.67}, "formulas'_errors_in_%_of_r²SCAN's_area": {"ZBL": -3.6, "Kr–C": -4.5, "Molière": 7.8}, "nuclear_stopping": {"P on Te": {"energy_in_the_laboratory_eV": 3728, "eV_Å²": {"r²SCAN": 729.0, "ZBL": 702.0}}, "Te on P": {"energy_in_the_laboratory_eV": 15359, "eV_Å²": {"r²SCAN": 3000.0, "ZBL": 2890.0}}}}]}, "electronic_states": {"about": "In r²SCAN. The screening is the energy as a share of the bare nuclei's repulsion. The spin is the excess of electrons with one spin over those with the other, or 2S. Where S² is well over S(S + 1), the determinant mixes several spin states, and its spin needn't be the true ground state's. Other methods' spins are given where their lowest configuration's differs. A dipole is positive if the second atom's end is. The next configuration's energy is over the lowest's, and is given only where one that was run lies within 1 eV. It has to differ in its numbers of σ, π, δ or φ electrons, or of doubly filled orbitals.", "values": [{"distance_Å": 0.25, "screening": 0.184, "electrons": "27 σ, 28 π, 12 δ", "spin": 1, "S²": 0.75, "highest_filled_level_eV": -2.22, "dipole_D": 4.17, "starts_tried": 7}, {"distance_Å": 0.3, "screening": 0.147, "electrons": "27 σ, 28 π, 12 δ", "spin": 1, "S²": 0.75, "highest_filled_level_eV": -2.24, "dipole_D": 4.55, "next_configuration_eV": 0.92, "starts_tried": 10}, {"distance_Å": 0.35, "screening": 0.118, "electrons": "27 σ, 28 π, 12 δ", "spin": 1, "S²": 0.75, "highest_filled_level_eV": -2.17, "dipole_D": 4.09, "next_configuration_eV": 0.37, "starts_tried": 12}, {"distance_Å": 0.4, "screening": 0.095, "electrons": "28 σ, 28 π, 11 δ", "spin": 1, "S²": 1.15, "highest_filled_level_eV": -1.61, "dipole_D": 1.14, "spin_in_other_methods": {"Hartree–Fock": 3}, "next_configuration_eV": 0.25, "starts_tried": 23}, {"distance_Å": 0.45, "screening": 0.0774, "electrons": "28 σ, 29 π, 10 δ", "spin": 3, "S²": 3.75, "highest_filled_level_eV": -2.09, "dipole_D": -2.36, "starts_tried": 22}, {"distance_Å": 0.5, "screening": 0.0641, "electrons": "28 σ, 29 π, 10 δ", "spin": 3, "S²": 3.75, "highest_filled_level_eV": -1.72, "dipole_D": -1.61, "next_configuration_eV": 0.27, "starts_tried": 21}, {"distance_Å": 0.6, "screening": 0.0458, "electrons": "30 σ, 29 π, 8 δ", "spin": 1, "S²": 0.77, "highest_filled_level_eV": -3.21, "dipole_D": -0.64, "next_configuration_eV": 0.31, "starts_tried": 18}, {"distance_Å": 0.7, "screening": 0.0323, "electrons": "30 σ, 29 π, 8 δ", "spin": 1, "S²": 0.76, "highest_filled_level_eV": -2.87, "dipole_D": 1.79, "starts_tried": 16}, {"distance_Å": 0.8, "screening": 0.0226, "electrons": "30 σ, 29 π, 8 δ", "spin": 1, "S²": 0.77, "highest_filled_level_eV": -2.86, "dipole_D": 2.5, "starts_tried": 14}, {"distance_Å": 0.9, "screening": 0.0162, "electrons": "30 σ, 29 π, 8 δ", "spin": 1, "S²": 0.77, "highest_filled_level_eV": -2.8, "dipole_D": 2.32, "next_configuration_eV": 0.95, "starts_tried": 14}, {"distance_Å": 1.0, "screening": 0.0119, "electrons": "30 σ, 29 π, 8 δ", "spin": 1, "S²": 0.76, "highest_filled_level_eV": -2.79, "dipole_D": 1.9, "starts_tried": 13}, {"distance_Å": 1.1, "screening": 0.00888, "electrons": "30 σ, 29 π, 8 δ", "spin": 1, "S²": 0.76, "highest_filled_level_eV": -2.82, "dipole_D": 1.47, "starts_tried": 12}, {"distance_Å": 1.2, "screening": 0.00658, "electrons": "30 σ, 29 π, 8 δ", "spin": 1, "S²": 0.76, "highest_filled_level_eV": -2.89, "dipole_D": 1.14, "starts_tried": 24}, {"distance_Å": 1.3, "screening": 0.00476, "electrons": "30 σ, 29 π, 8 δ", "spin": 1, "S²": 0.76, "highest_filled_level_eV": -2.98, "dipole_D": 0.96, "starts_tried": 22}, {"distance_Å": 1.4, "screening": 0.00331, "electrons": "30 σ, 29 π, 8 δ", "spin": 1, "S²": 0.76, "highest_filled_level_eV": -3.11, "dipole_D": 0.91, "starts_tried": 18}, {"distance_Å": 1.5, "screening": 0.00217, "electrons": "30 σ, 29 π, 8 δ", "spin": 1, "S²": 0.76, "highest_filled_level_eV": -3.27, "dipole_D": 0.95, "starts_tried": 16}, {"distance_Å": 1.6, "screening": 0.00129, "electrons": "30 σ, 29 π, 8 δ", "spin": 1, "S²": 0.76, "highest_filled_level_eV": -3.47, "dipole_D": 1.0, "starts_tried": 14}, {"distance_Å": 1.8, "screening": 0.000154, "electrons": "30 σ, 29 π, 8 δ", "spin": 1, "S²": 0.76, "highest_filled_level_eV": -3.91, "dipole_D": 1.02, "starts_tried": 11}, {"distance_Å": 2.0, "screening": -0.000407, "electrons": "30 σ, 29 π, 8 δ", "spin": 1, "S²": 0.76, "highest_filled_level_eV": -4.36, "dipole_D": 0.88, "starts_tried": 21}, {"distance_Å": 2.2, "screening": -0.000621, "electrons": "30 σ, 29 π, 8 δ", "spin": 1, "S²": 0.76, "highest_filled_level_eV": -4.78, "dipole_D": 0.61, "starts_tried": 25}]}, "convergence_with_the_basis": [{"distance_Å": 0.4, "r²SCAN_eV": {"double_zeta": 2691.6, "triple_zeta": 2666.4, "quadruple_zeta": 2661.5}, "triple_over_quadruple_in_%": 0.2}, {"distance_Å": 0.8, "r²SCAN_eV": {"double_zeta": 321.6, "triple_zeta": 318.0, "quadruple_zeta": 317.6}, "triple_over_quadruple_in_%": 0.1}, {"distance_Å": 1.4, "r²SCAN_eV": {"double_zeta": 26.95, "triple_zeta": 26.59, "quadruple_zeta": 26.52}, "triple_over_quadruple_in_%": 0.3}, {"distance_Å": 1.8, "r²SCAN_eV": {"double_zeta": 1.056, "triple_zeta": 0.959, "quadruple_zeta": 0.934}, "triple_over_quadruple_in_%": 2.6}], "against_VASP": {"about": "How close VASP's PAW files can come. These are other runs than those above: r²SCAN without spin and with Fermi smearing of 0.3 eV, for the pair and its atoms, so that both codes treat spin and occupations alike. The values are free energies. VASP had its PBE-made files, a cubic box of 11 Å and the stated cutoff. Its error is against PySCF with all electrons, and includes those of its frozen cores, its overlapping spheres, its cutoff and its box, and that of PySCF's basis. The box's reached 3.5% in tests with Cs, at 3 eV. VASP's error is given as a percentage only where the all-electron repulsion is over 3 eV. A null is a run that didn't converge or finish, as VASP's may not where its spheres overlap far.", "values": [{"distance_Å": 0.9, "all_electrons_eV": 201.1, "VASP_eV": {"P and Te at 400 eV": 168.4, "P_h and Te_sv_GW at 900 eV": 156.9}, "error_in_%": {"P and Te at 400 eV": -16.3, "P_h and Te_sv_GW at 900 eV": -22.0}}, {"distance_Å": 1.0, "all_electrons_eV": 132.4, "VASP_eV": {"P and Te at 400 eV": 126.1, "P_h and Te_sv_GW at 900 eV": 117.0}, "error_in_%": {"P and Te at 400 eV": -4.7, "P_h and Te_sv_GW at 900 eV": -11.6}}, {"distance_Å": 1.1, "all_electrons_eV": 89.1, "VASP_eV": {"P and Te at 400 eV": 92.11, "P_h and Te_sv_GW at 900 eV": 85.35}, "error_in_%": {"P and Te at 400 eV": 3.4, "P_h and Te_sv_GW at 900 eV": -4.2}}, {"distance_Å": 1.2, "all_electrons_eV": 60.03, "VASP_eV": {"P and Te at 400 eV": 64.63, "P_h and Te_sv_GW at 900 eV": 59.59}, "error_in_%": {"P and Te at 400 eV": 7.7, "P_h and Te_sv_GW at 900 eV": -0.7}}, {"distance_Å": 1.3, "all_electrons_eV": 39.62, "VASP_eV": {"P and Te at 400 eV": 42.9, "P_h and Te_sv_GW at 900 eV": 39.63}, "error_in_%": {"P and Te at 400 eV": 8.3, "P_h and Te_sv_GW at 900 eV": 0.0}}, {"distance_Å": 1.4, "all_electrons_eV": 25.03, "VASP_eV": {"P and Te at 400 eV": 26.73, "P_h and Te_sv_GW at 900 eV": 24.98}, "error_in_%": {"P and Te at 400 eV": 6.8, "P_h and Te_sv_GW at 900 eV": -0.2}}, {"distance_Å": 1.5, "all_electrons_eV": 14.68, "VASP_eV": {"P and Te at 400 eV": 15.39, "P_h and Te_sv_GW at 900 eV": 14.6}, "error_in_%": {"P and Te at 400 eV": 4.8, "P_h and Te_sv_GW at 900 eV": -0.6}}, {"distance_Å": 1.6, "all_electrons_eV": 7.479, "VASP_eV": {"P and Te at 400 eV": 7.72, "P_h and Te_sv_GW at 900 eV": 7.404}, "error_in_%": {"P and Te at 400 eV": 3.2, "P_h and Te_sv_GW at 900 eV": -1.0}}, {"distance_Å": 1.8, "all_electrons_eV": -0.63, "VASP_eV": {"P and Te at 400 eV": -0.641, "P_h and Te_sv_GW at 900 eV": -0.681}}, {"distance_Å": 2.0, "all_electrons_eV": -3.879, "VASP_eV": {"P and Te at 400 eV": -3.921, "P_h and Te_sv_GW at 900 eV": -3.912}}, {"distance_Å": 2.2, "all_electrons_eV": -4.768, "VASP_eV": {"P and Te at 400 eV": -4.796, "P_h and Te_sv_GW at 900 eV": -4.788}}]}, "run_times": ["a free atom's levels in PySCF, in r²SCAN and then Hartree–Fock, to choose its frozen core, 2 runs (1 atoms): 3 to 5 s each on 16 vCPUs (AMD EPYC).", "all-electron runs of a free atom in PySCF: a search of its configurations in r²SCAN, and then LDA, PBE0, ωB97M-V, Hartree–Fock, MP2 and CCSD(T), 2 runs (1 atoms): 6 to 67 s each on 16 vCPUs (AMD EPYC).", "all-electron runs of the pair at each distance in PySCF: a search of its configurations in r²SCAN, and then LDA, PBE0, ωB97M-V, Hartree–Fock, MP2 and CCSD(T) (2 atoms): 2,464 s on 32 vCPUs (AMD EPYC).", "a search of the pair's configurations, in all-electron Hartree–Fock in PySCF (2 atoms): 445 s on 16 vCPUs (AMD EPYC).", "all-electron r²SCAN single points without spin in PySCF, of the pair and its atoms (2 atoms): 78 s on 16 vCPUs (AMD EPYC)."]}